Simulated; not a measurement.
{"formula": "C12H8CdN8S2", "space_group": "P-1", "property": "relaxed structure and formation energy", "method": {"name": "r²SCAN+rVV10", "program": "dft", "known_error": "On molecular and organic crystals with hydrogen in our tests, none with a Hubbard U, it put 14 formation energies 0.1 eV per atom below their measured enthalpies, and made volumes 5% too small, on average. Its competing phases and elements may have used one too. Put on one zero, their energies agreed within 0.13 meV per atom in nine of ten, but about one magnetic run in fifty ended in another state."}, "notes": ["The hull is built from a list of measured and predicted phases of these elements, in the same method. Most of those were relaxed by a learned potential and then loosely by DFT, which in a few left the potential's cell as it was.", "The formation energy leaves out zero-point energy, which matters with so much hydrogen.", "An organic compound can lie far above the hull and still keep, since its bonds change only over high barriers.", "The groups are judged by their atoms' distances, and leave out bonds to metals.", "A label such as C1 counts that element's sites, in the structure's order.", "The formation energy is relative to hcp Cd, graphite, N₂ molecules, H₂ molecules and orthorhombic S₈.", "Our list of phases has no other structure of this formula, so none was compared.", "The gap in r²SCAN+rVV10 is typically 20 to 30% too narrow, by our tests."], "structure": {"cell": {"a": 5.491, "b": 7.176, "c": 9.363, "alpha": 94.81, "beta": 102.77, "gamma": 94.49}, "sites": [["Cd", "1a", 0, 0, 0], ["C", "2i", 0.0624, 0.796, 0.4357], ["C", "2i", 0.252, 0.1771, 0.7438], ["C", "2i", 0.3076, 0.3817, 0.4044], ["C", "2i", 0.3489, 0.3765, 0.5558], ["C", "2i", 0.4376, 0.7729, 0.9123], ["C", "2i", 0.459, 0.5065, 0.3486], ["N", "2i", 0.0513, 0.088, 0.7701], ["N", "2i", 0.1499, 0.8949, 0.3439], ["N", "2i", 0.1899, 0.2541, 0.6148], ["N", "2i", 0.3837, 0.1413, 0.107], ["H", "2i", 0.1716, 0.7556, 0.5371], ["H", "2i", 0.1632, 0.2872, 0.3294], ["H", "2i", 0.4407, 0.1859, 0.81], ["H", "2i", 0.4276, 0.5108, 0.2307], ["S", "2i", 0.1883, 0.6554, 0.9389]], "relaxed_in": "r²SCAN+rVV10", "before_relaxation": {"source": "a measured one from the Crystallography Open Database", "space_group": "P-1", "cell": {"a": 5.583, "b": 7.284, "c": 9.482, "alpha": 93.24, "beta": 102.88, "gamma": 94.8}, "sites": [["Cd", "1a", 0, 0, 0], ["C", "2i", 0.057, 0.7938, 0.4332], ["C", "2i", 0.2439, 0.1889, 0.748], ["C", "2i", 0.315, 0.3816, 0.4077], ["C", "2i", 0.3485, 0.3811, 0.5571], ["C", "2i", 0.4381, 0.7806, 0.9123], ["C", "2i", 0.4673, 0.502, 0.3504], ["N", "2i", 0.0492, 0.098, 0.7749], ["N", "2i", 0.145, 0.8903, 0.3412], ["N", "2i", 0.1894, 0.2606, 0.6182], ["N", "2i", 0.3813, 0.1392, 0.1036], ["H", "2i", 0.1516, 0.7649, 0.5241], ["H", "2i", 0.1889, 0.3002, 0.3452], ["H", "2i", 0.403, 0.2025, 0.8117], ["H", "2i", 0.4454, 0.5043, 0.2483], ["S", "2i", 0.1841, 0.6683, 0.9379]]}}, "values": {"formation_energy_eV_per_atom": 0.062, "energy_above_hull_meV_per_atom": 263, "cohesive_energy_eV_per_atom": 5.0, "band_gap_eV": 3.43, "gap_is_direct": false, "least_direct_gap_eV": 3.46, "density_g_per_cm3": 2.05, "volume_Å3_per_atom": 11.51, "magnetic_order": "none", "covalent_groups_of_non_metals_per_formula_unit": {"C10H8N6": 1, "CNS": 2}, "dimensions_of_bonding": 2, "is_polar": false, "nearest_neighbours_Å": {"C–H": 1.08, "C–N": 1.17, "C–C": 1.39, "C–S": 1.63, "Cd–N": 2.24}, "neighbours": {"Cd": "4 N (2 at 2.24 and 2 at 2.36 Å) and 2 S at 2.82 Å [CdN₄S₂ octahedron]", "C1 and C2": "1 H at 1.08 Å and 2 N at 1.31 to 1.37 Å (N–C–N 110 to 111°)", "C3 and C6": "1 H at 1.08 Å and 2 C at 1.39 Å (C–C–C 119 to 120°)", "C4": "2 C at 1.39 Å and 1 N at 1.42 Å", "C5": "1 N at 1.17 Å and 1 S at 1.63 Å (N–C–S 180°)", "N1": "1 C at 1.31 Å, 1 N at 1.38 Å (C–N–N 108°) and 1 Cd at 2.36 Å", "N2": "1 C at 1.31 Å and 1 N at 1.38 Å (C–N–N 106°)", "N3": "3 C (1 at 1.36, 1 at 1.37 and 1 at 1.42 Å)", "N4": "1 C at 1.17 Å and 1 Cd at 2.24 Å (C–N–Cd 145°)", "H1, H2, H3 and H4": "1 C at 1.08 Å", "S": "1 C at 1.63 Å and 1 Cd at 2.82 Å (C–S–Cd 89°)"}, "lowest_mixture_of_other_formulas": [{"formula": "C3H6N6", "space_group": "P2_1/c", "share_of_atoms": 0.516, "formation_energy_eV_per_atom": -0.23}, {"formula": "C", "share_of_atoms": 0.284}, {"formula": "(NH4)2S5", "space_group": "P2_1/c", "share_of_atoms": 0.097, "formation_energy_eV_per_atom": -0.3, "structure_is_from": "the Materials Project"}, {"formula": "CdS", "space_group": "P6_3mc", "share_of_atoms": 0.065, "formation_energy_eV_per_atom": -0.786, "structure_is_from": "the Materials Project"}, {"formula": "N2", "space_group": "P4_2/mnm", "share_of_atoms": 0.039, "formation_energy_eV_per_atom": -0.047, "structure_is_from": "the Materials Project"}], "energy_above_that_mixture_meV_per_atom": 263}, "measured": ["Measured at 173 K: a = 5.583 Å, b = 7.284 Å, c = 9.482 Å, α = 93.24°, β = 102.88° and γ = 94.80° (Ding et al., CrystEngComm, 2013; COD 7209700). The relaxed volume is 4.5% smaller. In the measured cell, the relaxed fractional coordinates put every atom but H within 0.11 Å of its measured place, and every H within 0.26 Å. A measured place of H is often rough, above all where it was found with X-rays, which hardly see H and put it too near the atom that it is bonded to.", "Measured: volume 12.05 Å³/atom (173 K, diffraction)."], "notes_on_the_results": {"notes": ["DFT reaches this structure both by itself and after a learned potential has taken the relaxation's first steps. No distortion of lower symmetry was looked for, except any that an order of spins or orbitals brings, so the crystal may be unstable against one.", "The strongest bonds, judged by their lengths, form layers, and the shortest contact between those is C–H at 2.59 Å. Between atoms other than H it is C–C at 3.21 Å.", "No moments survive from a start with parallel spins.", "The band gap is indirect, from the zone-boundary point k = (0.5, 0, −0.5) to the zone-boundary point k = (−0.5, 0.5, 0.5). The least direct gap lies at the zone-boundary point k = (0.5, 0, −0.5). Here k is in the reciprocal axes of the conventional cell."]}, "run_times": {"relaxation_and_ground_state": ["The learned potential PET-MAD, first guess at the structure, which DFT may not use (31 atoms): 14 s on 4 vCPUs (Intel Xeon).", "r²SCAN+rVV10 single point, 2 runs (31 atoms, spin-polarised): 10 s (24 k-points) and 12 s (30 k-points) on 16 vCPUs (AMD EPYC).", "r²SCAN+rVV10 relaxation, 4 runs (31 atoms): from 11 s (24 k-points, 5 steps) to 20 s (112 k-points, 2 steps) on 16 vCPUs (AMD EPYC), summing to 71 s.", "r²SCAN+rVV10 single point with band energies, 3 runs (31 atoms, 30 k-points): from 10 s (bands at 30 k-points) to 17 s (bands at 132 k-points) on 16 vCPUs (AMD EPYC), summing to 38 s.", "Together these used 36 vCPU-minutes."]}}